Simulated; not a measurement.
{"material": "amorphous SiO₂/largely crystalline HfO₂ with an oxide layer of 75% V and 25% Nb", "family": "dipole layers between amorphous silica and largely crystalline hafnia", "design": {"dopant": "V", "codopant": "Nb", "share": 25}, "added_cations_1e14_per_cm2": {"Nb": 1.81, "V": 5.44}, "method": "Learned potentials made this structure. NEP89 quenched the two films, and PET-MAD relaxed them, and then, with every mass set to 25 u, melted the middle of the stack at 5000 K, held it at 3200 K for 4.5 ps, cooled it to 1400 K in 9 ps and then to 100 K, and relaxed it. r²SCAN at 500 eV (PAW, Γ point, dipole correction) then relaxed it for up to 12 steps, towards 0.12 eV/Å. Atoms tagged 0 stayed where the potentials put them, and those tagged 2 moved as one body. The undoped stacks' and crystalline oxides' values were calculated beforehand in the DFT code, with the same PAW files. A threshold shift is the vacuum step of a blank, which is the same stack with a layer of HfO₂, less this stack's.", "check_against_measurements": "This method missed its check: for six elements, differences between mean shifts were 0.32 V off, where 0.25 was allowed and predicting no change gives 0.44. That supports a large change's direction, and not its size. The other quantities are unchecked. No measured shift was compared for Nb. No measured shift was compared for V.", "limits": "There is no silicon channel, gate metal or fixed charge, and the layer was put at the interface by hand. The potentials have no explicit long-range electrostatics. PET-MAD's energies favour large dipoles more than r²SCAN's do, so it probably exaggerates differences between layers. The slab's free faces can set its gap. The melt's height is fixed by an assumed volume for each oxide, which the added thickness mostly repeats.", "note": "This is one small glass. Its step scatters from glass to glass by 0.6 to 1.2 V, depending on the layer, so only the mean of many is a prediction. A state's shares are as the DFT code divides it among the atoms, and another division would give other shares.", "zero_of_the_shifts": "The blank only adds HfO₂ to HfO₂, which should shift nothing, yet its vacuum step lies 0.26 ± 0.05 V from that of the stack with no layer, for an unknown cause. So the zero of these shifts is unsure by about that much, and those from the blank were mostly more negative than the measured ones.", "threshold_shift_of_all_cells_V": {"mean": -0.271, "standard_error": 0.072, "cells": 125, "mean_from_the_stack_with_no_layer": -0.012}, "r2SCAN": {"vacuum_step_hafnia_less_silica_eV": -0.072, "slab_gap_eV": 1.259, "highest_filled_state_shares": {"O": 0.95, "Si": 0.0, "Hf": 0.05, "Nb": 0.0, "V": 0.0}, "lowest_empty_state_shares": {"O": 0.23, "Si": 0.0, "Hf": 0.0, "Nb": 0.0, "V": 0.76}, "threshold_shift_V": -1.194, "largest_force_left_eV_per_angstrom": 5.284, "dopants": {"Nb": {"effective_coordination_number": 4.57, "oxygen_bond_angstrom": 1.92, "share_of_its_oxygens_on_Si": 0.4, "share_of_its_oxygens_on_Hf": 0.5}, "V": {"effective_coordination_number": 3.69, "oxygen_bond_angstrom": 1.718, "share_of_its_oxygens_on_Si": 0.33, "share_of_its_oxygens_on_Hf": 0.24}}, "Si_O_Si_bridges": 40, "oxygens_on_one_Si": 17, "O_O_bonds": 0}, "structure_from_the_learned_potentials": {"cell_angstrom": [10.5, 10.5, 30.0], "elements": "O O Si O O O O O O Si Si O Si Si Si O O O Si O O O Si O O O Si Si O O Si O O O Si O Si O O Si O O O O O Si O Si O Si Si O O Si Si Si O O O O O Si O O O O Si Si O O O O Hf O O Hf Hf O O Hf O O O Hf O O O O O O O O O Hf O O O Hf Hf O O Hf O Hf O O Hf O Hf O Hf O O O Hf O Hf Hf O O O O O Hf Hf O Hf Hf Hf Hf O O O O O O Hf O O O O Hf O O O Nb Nb O O O V V O O O V O O O O O O O V O O V O O V O O", "tags": "0111101110000010111110111110000101101110001000100110001101101110110101012112212111112221121122221122211112222121211112222211211211111122112222221111111111111111111111111111", "positions_angstrom": [[4.499, 5.243, 8.15], [1.698, 2.309, 9.951], [6.701, 8.545, 11.414], [7.969, 2.303, 11.237], [3.42, 1.112, 11.607], [5.368, 9.921, 7.98], [5.428, 9.558, 11.452], [9.775, 0.353, 10.41], [8.622, 2.299, 14.243], [0.792, 3.009, 8.801], [7.914, 2.068, 6.526], [8.447, 5.785, 8.66], [2.76, 0.124, 5.786], [0.438, 2.083, 6.016], [8.358, 6.941, 9.791], [2.792, 8.955, 5.373], [2.094, 6.556, 12.318], [8.16, 9.282, 11.626], [1.679, 8.17, 12.55], [9.298, 7.653, 13.741], [9.394, 8.207, 9.591], [0.823, 3.657, 5.631], [2.47, 9.596, 15.083], [6.031, 1.264, 9.947], [7.169, 2.278, 18.822], [6.235, 4.026, 10.085], [2.982, 2.569, 10.855], [3.788, 9.513, 8.174], [1.086, 4.467, 8.082], [6.609, 2.054, 5.521], [2.963, 7.455, 6.204], [6.62, 7.437, 12.628], [4.731, 3.863, 5.896], [5.794, 4.444, 17.032], [4.752, 4.585, 9.633], [4.02, 1.155, 5.368], [3.252, 5.367, 12.121], [2.992, 9.022, 12.139], [6.878, 7.662, 10.024], [8.201, 5.135, 7.203], [9.337, 1.757, 5.773], [6.716, 5.608, 6.634], [10.375, 2.085, 12.244], [8.079, 3.522, 7.231], [2.84, 0.066, 7.405], [6.01, 0.874, 8.396], [4.06, 5.604, 10.72], [5.057, 2.26, 6.054], [9.622, 5.495, 6.433], [9.491, 1.923, 10.855], [6.41, 2.567, 10.905], [3.342, 8.028, 7.681], [1.396, 0.926, 5.326], [5.08, 5.308, 6.621], [3.867, 9.998, 11.233], [6.835, 5.662, 17.367], [7.493, 1.018, 7.717], [2.749, 3.719, 12.032], [8.321, 5.987, 16.748], [1.676, 6.366, 6.22], [3.939, 3.188, 9.74], [8.048, 1.799, 17.452], [9.89, 2.965, 9.658], [4.261, 6.503, 5.823], [3.436, 9.738, 9.724], [1.965, 9.598, 16.6], [0.707, 5.04, 6.57], [9.609, 9.287, 10.819], [0.707, 1.94, 7.598], [4.247, 5.378, 13.377], [5.08, 1.998, 7.667], [5.431, 2.522, 12.177], [9.04, 4.671, 23.135], [5.578, 2.197, 20.73], [3.836, 10.198, 18.967], [3.788, 2.084, 24.24], [7.288, 2.085, 24.242], [3.801, 2.475, 18.994], [5.537, 6.033, 24.616], [2.058, 9.124, 18.672], [0.481, 10.376, 19.044], [3.458, 5.744, 15.983], [8.339, 7.561, 19.455], [9.156, 9.369, 18.965], [0.284, 8.807, 22.859], [9.041, 3.228, 24.664], [3.788, 8.806, 22.856], [2.502, 7.705, 20.005], [5.825, 6.204, 15.228], [3.792, 6.085, 22.657], [7.118, 9.978, 19.11], [7.231, 5.041, 18.892], [7.282, 8.805, 22.858], [9.033, 9.919, 23.142], [7.286, 6.086, 22.657], [9.034, 0.785, 24.615], [2.189, 4.92, 20.997], [3.684, 6.302, 20.564], [5.536, 9.923, 23.145], [7.292, 3.556, 22.849], [2.037, 3.226, 24.658], [0.402, 1.14, 20.609], [5.596, 4.894, 20.942], [5.429, 3.68, 19.246], [8.77, 4.886, 20.965], [0.288, 6.087, 22.656], [5.541, 4.673, 23.134], [5.537, 0.788, 24.621], [0.285, 7.33, 24.245], [9.08, 10.095, 20.878], [3.786, 7.331, 24.245], [0.773, 5.717, 16.023], [9.032, 8.474, 24.67], [5.502, 7.415, 20.316], [9.079, 3.651, 19.351], [2.162, 2.233, 20.889], [7.325, 6.287, 20.568], [0.286, 2.083, 24.239], [2.036, 6.031, 24.612], [3.79, 3.555, 22.847], [2.036, 0.784, 24.612], [0.284, 0.836, 22.656], [5.472, 10.124, 20.986], [7.196, 0.957, 20.564], [7.283, 7.33, 24.246], [8.934, 3.116, 17.333], [2.195, 3.667, 19.444], [2.036, 9.918, 23.14], [4.191, 1.988, 13.753], [5.431, 8.935, 19.016], [9.568, 8.498, 16.231], [0.38, 2.773, 19.309], [7.757, 9.675, 14.756], [6.879, 1.524, 16.324], [3.794, 0.836, 22.658], [2.036, 8.474, 24.668], [3.798, 0.998, 20.565], [3.83, 5.017, 19.01], [7.284, 0.836, 22.659], [0.288, 3.556, 22.845], [5.533, 8.477, 24.674], [2.04, 4.67, 23.134], [9.037, 6.033, 24.614], [5.539, 3.23, 24.66], [10.214, 0.197, 14.452], [4.458, 7.329, 16.26], [10.094, 6.425, 17.344], [6.075, 7.107, 17.591], [8.845, 0.421, 17.611], [0.632, 3.137, 14.921], [8.162, 6.565, 12.883], [9.403, 9.103, 14.747], [2.081, 10.249, 20.999], [1.871, 3.621, 17.262], [10.362, 5.215, 18.638], [4.851, 4.772, 14.989], [7.996, 5.197, 13.63], [0.251, 7.944, 18.292], [1.414, 8.652, 14.104], [3.797, 8.561, 15.014], [8.944, 2.097, 20.68], [0.391, 8.695, 11.669], [3.759, 7.959, 17.835], [1.743, 4.179, 15.764], [3.211, 3.503, 14.895], [5.722, 9.516, 16.71], [10.119, 1.924, 14.0], [5.408, 0.515, 14.364], [2.828, 0.548, 14.405], [6.449, 0.031, 15.597], [5.594, 3.333, 14.597], [8.735, 6.245, 11.232]]}, "structure_after_r2SCAN": {"cell_angstrom": [10.5, 10.5, 30.0], "elements": "O O Si O O O O O O Si Si O Si Si Si O O O Si O O O Si O O O Si Si O O Si O O O Si O Si O O Si O O O O O Si O Si O Si Si O O Si Si Si O O O O O Si O O O O Si Si O O O O Hf O O Hf Hf O O Hf O O O Hf O O O O O O O O O Hf O O O Hf Hf O O Hf O Hf O O Hf O Hf O Hf O O O Hf O Hf Hf O O O O O Hf Hf O Hf Hf Hf Hf O O O O O O Hf O O O O Hf O O O Nb Nb O O O V V O O O V O O O O O O O V O O V O O V O O", "tags": "0111101110000010111110111110000101101110001000100110001101101110110101012112212111112221121122221122211112222121211112222211211211111122112222221111111111111111111111111111", "positions_angstrom": [[4.499, 5.243, 8.15], [1.711, 2.374, 9.972], [6.715, 8.548, 11.38], [7.983, 2.297, 11.232], [3.437, 1.108, 11.559], [5.368, 9.921, 7.98], [5.424, 9.528, 11.376], [9.792, 0.366, 10.347], [8.928, 2.671, 14.247], [0.792, 3.009, 8.801], [7.914, 2.068, 6.526], [8.447, 5.785, 8.66], [2.76, 0.124, 5.786], [0.438, 2.083, 6.016], [8.354, 6.943, 9.778], [2.792, 8.955, 5.373], [2.163, 6.554, 12.353], [8.167, 9.308, 11.522], [1.661, 8.156, 12.464], [9.414, 7.73, 13.625], [9.366, 8.213, 9.5], [0.823, 3.657, 5.631], [2.396, 9.674, 14.939], [6.049, 1.255, 9.938], [6.93, 2.059, 18.527], [6.278, 4.018, 9.981], [3.022, 2.603, 10.857], [3.788, 9.513, 8.174], [1.086, 4.467, 8.082], [6.609, 2.054, 5.521], [2.963, 7.455, 6.204], [6.676, 7.503, 12.644], [4.731, 3.863, 5.896], [5.583, 4.224, 16.748], [4.776, 4.598, 9.63], [4.02, 1.155, 5.368], [3.388, 5.377, 12.209], [2.972, 9.031, 12.111], [6.865, 7.636, 10.007], [8.201, 5.135, 7.203], [9.337, 1.757, 5.773], [6.716, 5.608, 6.634], [10.451, 2.098, 12.163], [8.079, 3.522, 7.231], [2.84, 0.066, 7.405], [6.01, 0.874, 8.396], [4.147, 5.6, 10.768], [5.057, 2.26, 6.054], [9.622, 5.495, 6.433], [9.509, 1.923, 10.833], [6.438, 2.588, 10.843], [3.342, 8.028, 7.681], [1.396, 0.926, 5.326], [5.08, 5.308, 6.621], [3.867, 9.986, 11.211], [6.531, 5.68, 16.932], [7.493, 1.018, 7.717], [2.866, 3.707, 12.098], [8.129, 5.968, 16.552], [1.676, 6.366, 6.22], [3.931, 3.224, 9.704], [7.846, 1.646, 17.182], [9.879, 2.961, 9.626], [4.261, 6.503, 5.823], [3.408, 9.735, 9.71], [1.862, 9.719, 16.43], [0.707, 5.04, 6.57], [9.611, 9.292, 10.722], [0.707, 1.94, 7.598], [4.372, 5.381, 13.457], [5.08, 1.998, 7.667], [5.373, 2.607, 12.028], [8.939, 4.531, 22.875], [5.49, 2.079, 20.517], [3.797, 10.233, 18.687], [3.688, 1.944, 23.98], [7.188, 1.945, 23.982], [3.669, 2.391, 18.777], [5.437, 5.893, 24.355], [2.002, 9.173, 18.507], [0.321, 10.363, 18.744], [3.165, 5.81, 15.763], [8.514, 7.169, 18.856], [9.077, 9.266, 18.694], [0.184, 8.667, 22.599], [8.94, 3.089, 24.404], [3.687, 8.667, 22.596], [2.801, 7.744, 19.722], [5.918, 6.06, 15.518], [3.692, 5.945, 22.396], [6.977, 9.637, 18.89], [6.968, 4.935, 18.511], [7.182, 8.666, 22.597], [8.932, 9.779, 22.882], [7.186, 5.947, 22.396], [8.933, 0.645, 24.354], [2.097, 4.881, 20.737], [3.709, 6.157, 20.352], [5.435, 9.783, 22.885], [7.192, 3.416, 22.588], [1.937, 3.086, 24.398], [0.29, 1.06, 20.36], [5.549, 4.778, 20.698], [5.344, 3.524, 19.041], [8.624, 4.713, 20.655], [0.188, 5.947, 22.395], [5.44, 4.533, 22.873], [5.436, 0.648, 24.361], [0.184, 7.19, 23.985], [8.939, 9.897, 20.604], [3.686, 7.191, 23.985], [0.532, 5.786, 16.053], [8.932, 8.335, 24.409], [5.542, 7.31, 20.253], [8.969, 3.488, 19.06], [2.033, 2.155, 20.68], [7.263, 6.114, 20.226], [0.186, 1.944, 23.979], [1.936, 5.891, 24.351], [3.69, 3.415, 22.586], [1.936, 0.644, 24.352], [0.184, 0.696, 22.395], [5.328, 10.006, 20.742], [7.056, 0.75, 20.291], [7.182, 7.191, 23.986], [8.77, 2.944, 17.098], [2.09, 3.6, 19.245], [1.936, 9.778, 22.88], [4.195, 1.95, 13.624], [5.211, 8.739, 18.897], [9.586, 8.611, 16.112], [0.277, 2.668, 19.066], [7.978, 9.75, 14.375], [6.771, 1.374, 15.962], [3.694, 0.696, 22.398], [1.936, 8.334, 24.408], [3.69, 0.938, 20.322], [3.787, 4.904, 18.784], [7.183, 0.697, 22.398], [0.188, 3.416, 22.584], [5.433, 8.338, 24.414], [1.94, 4.53, 22.873], [8.936, 5.893, 24.353], [5.438, 3.091, 24.4], [10.333, 0.406, 14.51], [4.332, 7.309, 15.952], [9.758, 6.45, 17.486], [5.758, 7.011, 17.624], [8.628, 0.28, 17.415], [1.029, 3.427, 14.529], [8.232, 6.64, 12.88], [9.672, 9.211, 14.613], [1.969, 10.134, 20.612], [1.782, 3.846, 17.127], [10.265, 5.069, 18.526], [4.996, 4.374, 15.033], [8.05, 5.295, 13.668], [0.289, 7.887, 18.201], [1.244, 8.774, 13.974], [3.622, 8.557, 14.734], [8.794, 1.916, 20.342], [0.418, 8.67, 11.513], [3.623, 8.097, 17.445], [1.804, 4.636, 15.734], [3.614, 3.394, 15.108], [5.813, 9.223, 16.065], [10.37, 2.148, 13.95], [5.442, 0.412, 13.886], [2.807, 0.602, 14.258], [6.512, -0.127, 15.108], [5.901, 3.246, 14.285], [8.743, 6.258, 11.214]]}, "run_times": ["melt and quench of 2 cells with the learned potential PET-MAD, 64 runs (172 atoms): 3,737 to 7,446 s each on 4 vCPUs (AMD EPYC, Intel Xeon).", "r²SCAN relaxation, 128 runs (172 atoms): 113 to 1,363 s each on 16 vCPUs (AMD EPYC, Intel Xeon).", "HSE06 single point, 4 runs (172 atoms): 660 to 1,230 s each on 16 vCPUs (AMD EPYC, Intel Xeon)."]}